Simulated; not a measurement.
{"formula": "BaPd", "space_group": "P6_3/mmc", "property": "Bader charges", "method": {"name": "r²SCAN, with Bader's analysis of the density", "program": "our DFT code", "known_error": "In our tests on over 100 crystals, our DFT code's and VASP's mean charges of an element differed by 0.01 e in the median, and by about 0.3 e at most, in perchlorates, where our DFT code's match a calculation with all the electrons."}, "notes": ["A Bader charge is not an oxidation state: in a salt it's usually smaller, and in an alloy it also counts how the atoms share the space.", "Our own script averages the atoms' charges, and gives any maximum of the density on a bond between two like atoms of a non-metal or metalloid to those atoms.", "Electrons between the atoms, as in an electride, count as an atom's unless the density has a maximum there."], "values": {"mean_charges_e": {"Ba": 1.12, "Pd": -1.12}, "mean_basin_volumes_Å3": {"Ba": 30.2, "Pd": 32.1}}, "structure": {"cell": {"a": 5.1, "c": 5.528}, "sites": [["Ba", "2c", "1/3", "2/3", 0.25], ["Pd", "2a", 0, 0, 0]], "relaxed_in": "r²SCAN", "starting_structure": "a calculated one from the Materials Project"}, "ground_state": {"method": "r²SCAN", "program": "our DFT code", "energy_above_hull_meV_per_atom": 0, "magnetic_order": "none"}, "run_times": {"this_property": ["Our DFT code, r²SCAN single point with Bader charges (4 atoms, 2,028 k-points): 15 s on 4 vCPUs (AMD EPYC)."]}}